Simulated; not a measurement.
{"formula": "AgNiTc2O8", "space_group": "C2/m", "property": "magnetic ground state among collinear orders", "method": {"name": "r²SCAN+U (U = 2.4 eV on Ni)", "program": "dft", "known_error": "On oxides and halides with a U in our tests, it told rightly whether a magnet has a net moment or is an antiferromagnet in 158 of 184, missed measured ordered moments by 0.3 μB on average, and gave an order to 10 of 11 that really have none. Its competing phases and elements may have used any of our builds. Put on one zero, their energies agreed within 0.13 meV per atom in nine of ten, but about one magnetic run in fifty ended in another state."}, "notes": ["The moments are spins alone, and a site's is that within a sphere whose radius is about 0.4 of its atom's shortest bond.", "With a U, an order of the d orbitals can distort a crystal far more than it really does."], "caution": "Some of these results are doubtful; see the notes after them.", "structure": {"cell": {"a": 8.769, "b": 5.743, "c": 6.892, "beta": 90.78}, "sites": [["Ag", "2a", 0, 0, 0], ["Ni", "2c", 0, 0, 0.5], ["Tc", "4i", 0.3568, 0, 0.2704], ["O", "4i", 0.2254, 0, 0.4562], ["O", "4i", 0.259, 0, 0.0528], ["O", "8j", 0.0286, 0.2489, 0.7125]], "relaxed_in": "r²SCAN+U (U = 2.4 eV on Ni)", "starting_structure": "a calculated one from the Alexandria database"}, "values": {"magnetic_order": "ferromagnetic", "kind_of_order_is_decided_in_this_method": true, "net_moment_μB_per_formula_unit": 1.0, "magnetisation_T": 0.067, "site_moments_μB": {"Ni": 1.61, "Tc": -0.19}, "spin_polarisation_at_fermi_level_percent": -100, "whole_band_gap_of_the_insulating_spin_eV": 2.17, "list_of_orders": [{"order": "parallel spins", "energy_meV_per_magnetic_atom": 0}, {"order": "spins opposed in none of the Ni–Ni pairs at 5.24 Å and all at 6.89 Å", "energy_meV_per_magnetic_atom": 14.5}, {"order": "spins opposed in all of the Ni–Ni pairs at 5.24 Å and none at 6.89 Å", "energy_meV_per_magnetic_atom": 30}]}, "ground_state": {"method": "r²SCAN+U", "program": "dft", "energy_above_hull_meV_per_atom": 58}, "notes_on_the_results": {"notes": ["By their coarse meshes of k-points, the list's energies can be several meV off.", "The polarisation is averaged over about 0.1 eV, and is negative since it favours the minority spin.", "The crystal's relaxation moved far from the starting structure.", "The crystal's relaxation began in space group P-3m1 with 12 atoms in the primitive cell, and didn't keep that symmetry.", "The pairs that O bridges at over 140° are Ni–O–Tc at 3.53 Å (141°), all opposed.", "This is the lowest state found from 31 collinear starts. The list's distances and energies, per Ni, are from rougher runs with fewer k-points, on one structure close to the final one. With the two compared states relaxed and with the full k-points, the best other state lies 13.6 meV per Ni higher.", "The starting structure's symmetry leaves electrons in a partly filled degenerate level, so strains that split it were tried too, and led to this state.", "The electrons with a U may settle in several states, and this is the lowest that a search found in this cell. The orbitals with a U have less symmetry than the starting structure, and the atoms were free to follow.", "It is a half-metal, with its gap in the majority spin.", "The crystal comes out as a metal with its U, which suits insulators: a U favours moments, and an order of charges or orbitals that would open a gap can be missed."]}}